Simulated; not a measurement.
{"formula": "Ca3Au14Bi", "space_group": "P3m1", "property": "electric field gradients and quadrupole couplings", "method": {"name": "r²SCAN", "program": "dft", "known_error": "These runs use's own PAW data, which differ from the ground state's."}, "notes": ["Spin–orbit coupling is left out, which can move the gradients at and beside Au and Bi. In our tests it moved some heavy elements' by next to nothing, and Bi's in Bi₂Se₃ by over half."], "caution": "Some of these results are doubtful; see the notes after them.", "values": {"sites": {"Ca1": {"Vzz_1e21_V_per_m2": 0.69, "asymmetry": 0.0, "isotope": "43Ca", "quadrupole_coupling_size_MHz": 0.683, "highest_NQR_line_MHz": 0.146}, "Ca2": {"Vzz_1e21_V_per_m2": -0.3, "asymmetry": 0.0, "isotope": "43Ca", "quadrupole_coupling_size_MHz": 0.297, "highest_NQR_line_MHz": 0.064}, "Ca3": {"Vzz_1e21_V_per_m2": -0.31, "asymmetry": 0.0, "isotope": "43Ca", "quadrupole_coupling_size_MHz": 0.311, "highest_NQR_line_MHz": 0.067}, "Au1": {"Vzz_1e21_V_per_m2": -0.84, "asymmetry": 0.0, "isotope": "197Au", "quadrupole_coupling_size_MHz": 11.1, "highest_NQR_line_MHz": 5.55}, "Au2": {"Vzz_1e21_V_per_m2": -32.3, "asymmetry": 0.0, "isotope": "197Au", "quadrupole_coupling_size_MHz": 427, "highest_NQR_line_MHz": 213}, "Au3": {"Vzz_1e21_V_per_m2": -4.18, "asymmetry": 0.0, "isotope": "197Au", "quadrupole_coupling_size_MHz": 55.3, "highest_NQR_line_MHz": 27.7}, "Au4": {"Vzz_1e21_V_per_m2": -20.3, "asymmetry": 0.0, "isotope": "197Au", "quadrupole_coupling_size_MHz": 269, "highest_NQR_line_MHz": 135}, "Au5": {"Vzz_1e21_V_per_m2": -29.1, "asymmetry": 0.0, "isotope": "197Au", "quadrupole_coupling_size_MHz": 385, "highest_NQR_line_MHz": 193}, "Au6": {"Vzz_1e21_V_per_m2": -24.9, "asymmetry": 0.21, "isotope": "197Au", "quadrupole_coupling_size_MHz": 329, "highest_NQR_line_MHz": 166}, "Au7": {"Vzz_1e21_V_per_m2": -28.4, "asymmetry": 0.27, "isotope": "197Au", "quadrupole_coupling_size_MHz": 375, "highest_NQR_line_MHz": 190}, "Au8": {"Vzz_1e21_V_per_m2": -28.0, "asymmetry": 0.05, "isotope": "197Au", "quadrupole_coupling_size_MHz": 370, "highest_NQR_line_MHz": 185}, "Bi": {"Vzz_1e21_V_per_m2": -7.19, "asymmetry": 0.0, "Vzz_axis": "along c (towards a neighbouring Ca)", "isotope": "209Bi", "quadrupole_coupling_size_MHz": 73.3, "highest_NQR_line_MHz": 12.2}}}, "structure": {"cell": {"a": 5.535, "c": 13.747}, "sites": [["Ca", "1a", 0, 0, 0], ["Ca", "1b", "1/3", "2/3", 0.3224], ["Ca", "1c", "2/3", "1/3", 0.6468], ["Au", "1a", 0, 0, 0.2451], ["Au", "1a", 0, 0, 0.6098], ["Au", "1b", "1/3", "2/3", 0.5696], ["Au", "1b", "1/3", "2/3", 0.9485], ["Au", "1c", "2/3", "1/3", 0.2815], ["Au", "3d", 0.1673, 0.8327, 0.7748], ["Au", "3d", 0.4995, 0.5005, 0.1187], ["Au", "3d", 0.8339, 0.1661, 0.4455], ["Bi", "1c", "2/3", "1/3", 0.8998]], "relaxed_in": "r²SCAN", "starting_structure": "a calculated one from the Materials Project"}, "ground_state": {"method": "r²SCAN", "program": "dft", "energy_above_hull_meV_per_atom": 7, "magnetic_order": "none"}, "notes_on_the_results": {"notes": ["The gradients are for atoms at rest. Vzz is the tensor's principal value of largest size. A coupling is the size of eQVzz/h, for the isotope's tabulated quadrupole moment Q (Stone, IAEA, INDC(NDS)-0833, 2021, and for Bi arXiv:2503.19488). A site's number counts its element's sites in the structure's order.", "At Bi, a coarser mesh of k-points changes the gradient by 5%.", "By Löwdin's projections in the DFT code, Bi's p orbital along the axis of Vzz holds 1.25 electrons, and the two across it 1.22 each on average. These counts move charge from anions to cations, so they compare only between sites with like neighbours, and to about 0.03 electron. In our tests an imbalance of under 0.2 electron followed the gradient poorly.", "The gradient at Au1, Au2, Au3, Au4, Au5, Au6, Au7 and Au8 is less sure than the known error says. Those of linear gold(I) were 11 to 38% too small, and those of square-planar gold(III) up to 1.9 mm/s off, most of all where the measured one is near zero.", "At Ca1, Ca2, Ca3, Au1, Au2, Au3, Au4, Au5, Au6, Au7 and Au8, a coarser mesh of k-points may change the gradient by up to a quarter, or by 0.04 × 10²¹ V/m² where it is small."]}, "run_times": {"this_property": ["r²SCAN single point with electric field gradients (18 atoms, 576 k-points): 1.7 min on 4 vCPUs (Intel Xeon).", "r²SCAN single point with electric field gradients on a coarser k-mesh as a check (18 atoms, 243 k-points): 2.5 min on 4 vCPUs (Intel Xeon).", "r²SCAN single point (18 atoms, 243 k-points): 36 s on 16 vCPUs (Intel Xeon).", "Together these used 27 vCPU-minutes."]}}